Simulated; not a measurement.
{"formula": "GaAs", "space_group": "F-43m", "property": "the gap in a hybrid whose exact exchange follows the crystal's screening at every distance", "method": {"name": "a range-separated dielectric-dependent hybrid, starting from the crystal as relaxed in r²SCAN", "program": "dft", "run_in": "DD-RSH-CAM with spin–orbit coupling", "in_general": "DD-RSH-CAM (Chen et al., 2018, Phys. Rev. Materials 2, 073803) has full exact exchange at short range, and at long range a share 1/ε∞, by r²SCAN. Elements beyond Ni bring spin–orbit coupling, except beside some lanthanides. Zero-point motion is omitted. On 37 semiconductors without O or Cu, at measured cells, its mean error was 0.16 eV, and plain HSE06's 0.22. Many oxides' gaps are 0.5 to 1 eV too wide. The DFT code gives the permittivity, the screening and the levels. Our own scripts fit the range, and find the band edges, taking levels between the k-mesh's points from a like hybrid of shorter range."}, "notes": ["The DFT code calculated the crystal as relaxed in r²SCAN, with no atom moved, and made its orbitals self-consistent in the dielectric-dependent hybrid DD-RSH-CAM. Here its share of exact exchange falls from 100% at short range to 8.6% at long range, and the rest is PBE's. The share is half way down when two electrons are 0.40 Å apart.", "The share at long range is the inverse of the electronic permittivity, which by perturbation theory in r²SCAN is 11.6."], "values": {"band_gap_by_DD-RSH-CAM_in_eV": 1.42, "excess_of_the_least_direct_gap_over_the_band_gap_by_DD-RSH-CAM_in_eV": 0, "electronic_permittivity_by_r²SCAN": 11.63, "inverse_range_of_the_screening_in_Å⁻¹": 1.2}, "structure": {"cell": {"a": 5.666}, "sites": [["Ga", "4a", 0, 0, 0], ["As", "4c", 0.25, 0.25, 0.25]], "relaxed_in": "r²SCAN", "starting_structure": "a measured one from the Crystallography Open Database"}, "notes_on_the_results": {"notes": ["The inverse range, μ = 1.20 Å⁻¹, is fitted to the screening, as calculated at 180 wavevectors in the random-phase approximation on r²SCAN's bands.", "Band gap in DD-RSH-CAM, with spin–orbit coupling: 1.42 eV, direct, at Γ. Without the coupling the band gap is 1.53 eV."]}, "run_times": {"this_calculation": ["r²SCAN DFPT permittivity and Born charges with their ground state (2 atoms, 8×8×8 k-mesh, 10×10×10 non-uniform k-mesh for the field's response in a reduced basis): 1.9 min on 4 vCPUs (Intel Xeon).", "RPA@r²SCAN dielectric matrix at one q-point with its ground state (2 atoms, 2×2×2 k-mesh, 408 empty bands, 150 eV screening cutoff): 9 s on 4 vCPUs (Intel Xeon).", "DD-RSH-CAM single point (2 atoms, 7×7×7 k-mesh): 6 s on 16 vCPUs (Intel Xeon).", "DD-RSH-CAM's screened stand-in single point with band energies (2 atoms, 7×7×7 k-mesh, bands at 1 k-point): 11 s on 16 vCPUs (Intel Xeon).", "r²SCAN+SOC single point with band energies (2 atoms, 6×6×6 k-mesh, with a search for the band edges over many further k-points): 9 s on 4 vCPUs (Intel Xeon).", "DD-RSH-CAM+SOC single point (2 atoms, 7×7×7 k-mesh): 23 s on 16 vCPUs (Intel Xeon).", "Together these used 19 vCPU-minutes."]}}